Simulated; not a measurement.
{"formula": "Sr2CaAg2", "space_group": "P4/mbm", "property": "electric field gradients and quadrupole couplings", "method": {"name": "r²SCAN", "program": "dft", "known_error": "In our tests on 74 crystals, 83 quadrupole couplings of various elements lay typically 10% from the measured ones, and within 25% four times in five, though small ones can be far off."}, "notes": ["The gradients are for atoms at rest. Vzz is the tensor's principal value of largest size. A coupling is the size of eQVzz/h, for the isotope's tabulated quadrupole moment Q (Stone, IAEA, INDC(NDS)-0833, 2021)."], "caution": "Some of these results are doubtful; see the notes after them.", "values": {"sites": {"Sr": {"Vzz_1e21_V_per_m2": -2.48, "asymmetry": 0.92, "isotope": "87Sr", "quadrupole_coupling_size_MHz": 18.3, "highest_NQR_line_MHz": 2.83}, "Ca": {"Vzz_1e21_V_per_m2": 0.92, "asymmetry": 0.0, "Vzz_axis": "along c", "isotope": "43Ca", "quadrupole_coupling_size_MHz": 0.912, "highest_NQR_line_MHz": 0.195}, "Ag": {"Vzz_1e21_V_per_m2": 3.75, "asymmetry": 0.8}}}, "structure": {"cell": {"a": 8.428, "c": 4.621}, "sites": [["Sr", "4g", 0.1692, 0.6692, 0], ["Ca", "2b", 0, 0, 0.5], ["Ag", "4h", 0.378, 0.878, 0.5]], "relaxed_in": "r²SCAN", "starting_structure": "a calculated one from the Open Quantum Materials Database"}, "ground_state": {"method": "r²SCAN", "program": "dft", "energy_above_hull_meV_per_atom": 4, "magnetic_order": "none"}, "notes_on_the_results": {"notes": ["At Sr and Ag, a coarser mesh of k-points may change the gradient by up to a quarter, or by 0.04 × 10²¹ V/m² where it is small.", "Where the asymmetry is near 1, Vzz's sign and axis say little."]}, "run_times": {"this_property": ["r²SCAN single point with electric field gradients, 2 runs (10 atoms): 10 s (576 k-points) and 17 s (1,176 k-points) on 16 vCPUs (AMD EPYC)."]}}